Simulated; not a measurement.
{"formula": "PuZrB4", "space_group": "P6/mmm", "property": "magnetic ground state among collinear orders", "method": {"name": "r²SCAN", "program": "dft", "known_error": "On compounds of Ce, Yb and the actinides in our tests, it told rightly whether a magnet has a net moment or is an antiferromagnet in 29 of 41, and gave moments to 30 of 43 that have no magnetic order."}, "notes": ["The moments are spins alone, and a site's is that within a sphere whose radius is about 0.4 of its atom's shortest bond.", "The values with spin–orbit coupling rest on a further run, with no atom moved and the spins started along c. All the others leave it out. A small change in an actinide's spin doesn't show that the coupling matters little.", "A partly filled 5f shell has several states in r²SCAN, and a calculation can end in one that is up to 0.1 eV per atom above the lowest, with another gap and another ranking of the magnetic orders. In our tests, r²SCAN's volumes for metals with moments on plutonium ran from 6% too small to 10% too large.", "The moments on plutonium are the spins alone, without the orbital moment, which opposes the spin and is usually as large or larger. The real moments on plutonium, and their order, may be quite different, and in many such metals they vanish. With five 5f electrons plutonium's real moment is about 1 μB at most, and with six it is zero, so a larger spin here doesn't mean a larger real moment.", "The fillings of the 5f orbitals in these states weren't compared, so some of the difference between them may not be a coupling of the spins.", "DFT can miss strong correlation in the 5f bands of plutonium, so the real states at the Fermi level may be quite different.", "r²SCAN can give a metal moments that are too large, or that the real one lacks, and can choose the wrong order."], "caution": "Some of these results are doubtful; see the notes after them.", "structure": {"cell": {"a": 3.174, "c": 7.627}, "sites": [["Pu", "1a", 0, 0, 0], ["Zr", "1b", 0, 0, 0.5], ["B", "4h", "1/3", "2/3", 0.2691]], "relaxed_in": "r²SCAN", "starting_structure": "a guess, made by putting other elements into another crystal's structure, and relaxing or resizing it with learned potentials"}, "values": {"magnetic_order": "antiferromagnetic", "kind_of_order_is_decided_in_this_method": true, "net_moment_μB_per_formula_unit": 0.0, "site_moments_μB": {"Pu": [4.21, -4.21]}, "with_spin_orbit": {"sizes_of_spin_moments_μB": {"Pu": 3.92}}, "without_it_on_the_same_k_points": {"sizes_of_spin_moments_μB": {"Pu": 4.2}}, "list_of_orders_from_another_structure_or_filling": [{"order": "the ground state's order (spins opposed in 2/3 of the Pu–Pu pairs at 3.19 Å, 2/3 at 5.53 Å and all at 7.61 Å)", "energy_meV_per_magnetic_atom": -163}, {"order": "spins opposed in 2/3 of the Pu–Pu pairs at 3.19 Å, 2/3 at 5.53 Å and none at 7.61 Å", "energy_meV_per_magnetic_atom": -152}, {"order": "spins opposed in 2/3 of the Pu–Pu pairs at 3.19 Å, 1/3 at 5.53 Å and none at 7.61 Å", "energy_meV_per_magnetic_atom": -132}, {"order": "spins opposed in 1/3 of the Pu–Pu pairs at 3.19 Å, 2/3 at 5.53 Å and none at 7.61 Å", "energy_meV_per_magnetic_atom": -126}, {"order": "parallel spins", "energy_meV_per_magnetic_atom": 0}]}, "ground_state": {"method": "r²SCAN", "program": "dft", "energy_above_hull_meV_per_atom": 0}, "notes_on_the_results": {"notes": ["By their coarse meshes of k-points, the list's energies can be several meV off.", "The runs in the list of orders had another structure, spin state or filling of the orbitals than the ground state, so their energies don't measure the coupling of its spins.", "Spins are opposed in 2/3 of the Pu–Pu pairs at 3.17 Å. The spins form alternating (101) layers, 2.6 Å apart.", "This is the lowest state found from six collinear starts. The list's distances and energies, per Pu, are from rougher runs with fewer k-points, on the structure to which parallel spins first relaxed. With the two compared states relaxed and with the full k-points, this state lies 137 meV per Pu below parallel spins. The list leaves out further states, from −20 up.", "Parallel spins gain 24 meV per Pu by a distortion that changes the crystal's symmetry, to which an opposed order led, and the comparison allows for that. Much of that gain may come from another filling of the f orbitals, and not from the atoms' moves."]}}